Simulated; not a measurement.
{"formula": "KMnF3", "space_group": "Pm-3m", "property": "electronic permittivity and Born charges", "method": {"name": "HSE06 perturbation theory, with the ions held, on the structure from r²SCAN+U (U = 1.7 eV on Mn), in its magnetic order", "program": "dft", "known_error": "In our tests of HSE06 on 15 magnetic insulators, beside four in which it gave no value or didn't finish, the electronic permittivity was typically 6% from the measured one, and no crystal's mean error was much over 10%, except in two compounds of Eu, whose values were 20 and 51% too high."}, "notes": ["The indices and the reflectance, at normal incidence, hold well below the gap and above the vibrations, and the polarisability is by Clausius and Mossotti's relation.", "Tensors have x along a and y in the plane of a and b, and a Born tensor is that of the atom at its site's listed position, with a row for each direction of the field.", "The structure's stability wasn't tested in HSE06.", "The remaining notes are on the crystal's structure and ground state.", "In our tests on five chlorides and bromides, the gap in r²SCAN with a U was up to 1.5 eV too narrow. We have tested no fluoride, whose gap may be several eV too narrow.", "r²SCAN+U can choose the wrong magnetic order, or give one to a crystal that really has none."], "values": {"electronic_permittivity": 2.16, "refractive_index": 1.47, "principal_refractive_indices": [1.468, 1.468, 1.468], "birefringence": 0.0, "reflectance_below_the_gap": 0.036, "electronic_polarisability_Å3_per_formula_unit": 4.91, "electronic_permittivity_tensor": [[2.16, 0, 0], [0, 2.16, 0], [0, 0, 2.16]], "born_charges_e": [{"site": "K", "mean": 1.19}, {"site": "Mn", "mean": 2.33}, {"site": "F", "mean": -1.17, "tensor": [[-1.76, 0, 0], [0, -0.88, 0], [0, 0, -0.88]]}]}, "measured": ["Measured: electronic permittivity 2.1 (cubic perovskite).", "Measured: electronic permittivity 2.1 (cubic, 300 K, infrared reflection).", "Measured: electronic permittivity 2.07 (infrared reflection).", "Measured: refractive index 1.447 (at 589 nm).", "Measured: refractive index 1.4472 (cubic, at 579.1 nm, 298 K).", "Measured: refractive index 1.4454 (cubic, at 643.3 nm, 298 K)."], "structure": {"cell": {"a": 4.197}, "sites": [["K", "1a", 0, 0, 0], ["Mn", "1b", 0.5, 0.5, 0.5], ["F", "3c", 0, 0.5, 0.5]], "relaxed_in": "r²SCAN+U (U = 1.7 eV on Mn)", "starting_structure": "a measured one from the Crystallography Open Database"}, "ground_state": {"method": "r²SCAN+U", "program": "dft", "energy_above_hull_meV_per_atom": 0, "magnetic_order": "antiferromagnetic"}, "run_times": {"this_property": ["HSE06 single point (10 atoms, 16 k-points, spin-polarised): 11 s on 16 vCPUs (Intel Xeon).", "HSE06 DFPT permittivity and Born charges with their ground state (10 atoms, 16 k-points, further k-points of its own for the field's response, spin-polarised): 63 s on 16 vCPUs (Intel Xeon).", "Together these used 20 vCPU-minutes."]}}